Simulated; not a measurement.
{"property": "hyperfine couplings of a paramagnetic defect, as ESR and ENDOR would see them", "host": "β-Si₃N₄", "formula": "Si3N4", "defect": "P on a site of Si next to a vacancy of N", "symbol": "P_Si–v_N", "charge": -3, "spin_S": "1/2", "lies_on": "site 2 of N's 2 kinds (3 Si at a mean 1.74 Å in the crystal)", "method": "Every coupling is calculated by DFT, and not measured, in the plane-wave PAW program VASP 6.6.1 (a patched build), with the tensors as in Szász, Hornos, Marsman and Gali (Phys. Rev. B 88, 075202). Each is under its method's name: the screened hybrid HSE06; DD-PBE0, an unscreened hybrid with a share of 1/ε∞ = 0.248 of exact exchange (with ε∞ from r²SCAN in our DFT code); the meta-GGA r²SCAN; or the GGA PBEsol. With less exact exchange a trapped carrier tends to spread further. The cell has 168 sites, on r²SCAN's lattice from our DFT code, with the Γ point alone, a cutoff of 400 eV and the PAW files N, P_GW and Si_GW. The starting structure and the spin came from an earlier search over sites, shapes and spins, in r²SCAN and HSE06 in our DFT code. HSE06 relaxed it at that spin, aiming at forces under 0.05 eV/Å. Each method was then made self-consistent at that one structure and spin, from HSE06's orbitals. The contact term includes VASP's perturbative term for the core's polarisation at N, which VASP finds with a GGA's potential in every method. It leaves out the frozen core's polarisation at P and Si. The calculation is scalar-relativistic, with no spin–orbit coupling, and so has no g shift and no orbital term. It has no vibrations either. Nuclear spins, moments and abundances are from EasySpin's table, after Stone (IAEA INDC(NDS)-0658 and 0650).", "lab_check": "For nuclei other than transition-metal guests' own, the method passed its check against 73 measured couplings of 45 centres: HSE06's median error in a coupling's size was 7%, with 65 within 30%. DD-PBE0's was 7%, r²SCAN's 10% and PBEsol's 19%. HSE06's median error in 16 measured quadrupole couplings' sizes was 8%, and 58 of 71 centres had the point group of their source's model. Signs weren't checked, and many of the measured values were read from abstracts or from others' tables. Another 8 measured centres have no finished calculation.", "known_error": "In tests in HSE06 on a few centres, the largest coupling of the atom with the most spin changed by up to 7% in a cell twice as large (5 centres, in SiC, AlN, Si₃N₄ and HfO₂), by up to 3% with a higher cutoff and finer grids (9 centres), and by under 1% when relaxed further (10). In the first two of those tests, weaker couplings changed by up to 11% and 6%. All of those were at the Γ point. For five more centres in smaller cells of InGaZnO₄, In₂O₃ and ZnO, three of them at a mean-value point, the higher cutoff and finer grids changed none by over 4%. In narrower gaps the spin reaches further, and the errors are larger: for Se⁺ in Si, in PBEsol, 512 sites on a mesh changed the nearest Si's coupling by about 20%, and a weaker one by over a factor of two. Each PAW file was tested on a few small radicals or free ions, against all-electron X2C in PySCF in the same functional, with the coupling's operator by our own code. Each isotope below has VASP's error in a for the worst test with s-like spin, and for the worst with pure p or d spin, whose a comes from polarisation alone, where there was such a test. Those errors are percentages of the all-electron HSE06 value, and a positive one lies on the side away from zero. With p or d spin, much of r²SCAN's and PBEsol's difference from HSE06 in a is this error in the core's treatment, so b and the atoms' spins compare the functionals more fairly. The field gradients weren't tested in that way. Quadrupole couplings of B, Zn, Ga, Ge and In may be somewhat off. Searching 61 defects again, with three times the random moves, found a lower state at 7 of their 183 stable charges (4%).", "definitions": "Couplings are for H = S·A·I, with the state's whole spin S, and include the sign of the isotope's magnetic moment. The isotropic part a is the contact term. The axial part b is half of the dipolar principal value of largest size, so an axial tensor has a + 2b along its axis and a − b across it. At g = 2, 28.0 MHz splits a line by 1 mT. Vzz is the electric field gradient's principal value of largest size, and η is |Vxx − Vyy|/|Vzz|. In the methods other than HSE06, b and Vzz are from the principal values whose axes lie nearest to HSE06's. An atom's spin is the net spin, in electrons, of all the space that is nearer to it than to any other atom, so a vacancy's is shared among its neighbours. The parts by angular momentum are those within its PAW sphere, which misses much of a diffuse orbital and can take in some of a neighbour's. Places are in Å from the defect's middle. They and the axes are in the Cartesian frame of the primitive cell below. A small v is a vacancy.", "notes": ["Its atoms have moved so far from their sites that its name describes it poorly."], "structure_in_HSE06": {"in_words": "One P lies 0.76 Å from a 3-fold site of N, with 2 Si at 2.16 Å and 3 N at 2.51 to 2.75 Å. A 4-fold site of Si is empty, 1.22 Å from the P.", "atoms_as_element_x_y_z_spin": ["P -0.59 -0.14 0.00 0.56", "N 2.02 -0.98 -0.01 0.13", "N 0.72 1.21 1.66 0.04", "N 0.72 1.21 -1.66 0.04", "Si -1.57 -1.34 -1.50 0.04", "Si -1.57 -1.34 1.51 0.04"]}, "spin_on_all_atoms_by_element": {"HSE06": {"N": 0.32, "P": 0.56, "Si": 0.13}, "DD-PBE0": {"N": 0.32, "P": 0.56, "Si": 0.13}, "r²SCAN": {"N": 0.34, "P": 0.53, "Si": 0.13}, "PBEsol": {"N": 0.36, "P": 0.49, "Si": 0.15}}, "isotopes": {"³¹P": {"I": "1/2", "γ/2π_MHz/T": 17.251, "natural_abundance_percent": 100.0, "tests_on_radicals": {"with s-like spin": {"all_electron_a_in_HSE06_MHz": 1159, "VASP's_error_percent": {"HSE06": 2, "r²SCAN": -4, "PBEsol": 3}}, "with pure p spin": {"all_electron_a_in_HSE06_MHz": 131, "VASP's_error_percent": {"HSE06": 14, "r²SCAN": -21, "PBEsol": 31}}, "VASP's_error_in_b_in_HSE06_percent": -1}}, "¹⁴N": {"I": "1", "γ/2π_MHz/T": 3.078, "Q_barn": 0.02044, "natural_abundance_percent": 99.632, "tests_on_radicals": {"with s-like spin": {"all_electron_a_in_HSE06_MHz": 127, "VASP's_error_percent": {"HSE06": 2, "r²SCAN": 13, "PBEsol": 5}}, "with pure p spin": {"all_electron_a_in_HSE06_MHz": 26.2, "VASP's_error_percent": {"HSE06": 6, "r²SCAN": 67, "PBEsol": 22}}, "VASP's_error_in_b_in_HSE06_percent": 3}}, "²⁹Si": {"I": "1/2", "γ/2π_MHz/T": -8.465, "natural_abundance_percent": 4.6832, "tests_on_radicals": {"with s-like spin": {"all_electron_a_in_HSE06_MHz": -416, "VASP's_error_percent": {"HSE06": 1, "r²SCAN": -5, "PBEsol": 2}}, "with pure p spin": {"all_electron_a_in_HSE06_MHz": -145, "VASP's_error_percent": {"HSE06": 3, "r²SCAN": -15, "PBEsol": 8}}, "VASP's_error_in_b_in_HSE06_percent": -1}}}, "about_the_shells": "No symmetry was imposed on the runs. The approximate point group has those of the crystal's operations that keep the nearby atoms within 0.07 Å (0.2 Å in a flexible network, if its bonds match), and the main spins and their couplings within 15%, in HSE06 or on a mesh if one was run. Spins and tensors are averaged over it, since the supercell and its k-point often have less symmetry than the defect. Where they split like nuclei by more than that, the group found is too low. A shell is the nuclei of one element that lie about as far from the defect's middle and whose principal values match within about 5% of the largest, by symmetry or by chance. Its values are their mean, and its place, neighbours and axis are those of one of them. Only the defect's own atoms, those with the most spin and the most strongly coupled are given, and none that lies nearly as close to the defect's image in the next cell. The values are for one frozen structure, whose spin can be gathered on fewer atoms than ESR finds. A real centre that hops or tunnels between like distortions shows their average, and one on another of the host's sites may differ.", "approximate_point_group": "Cs", "shells": [{"nucleus": "³¹P", "count": 1, "role": "the defect's own and the one with the most spin in HSE06", "place_Å": "-0.59 -0.14 0.00", "neighbours": "2 Si at 2.16 Å", "spin_on_each_atom": {"HSE06": 0.557, "DD-PBE0": 0.558, "r²SCAN": 0.534, "PBEsol": 0.486}, "spin_in_its_sphere_in_HSE06": {"s": 0.056, "p": 0.296, "d": 0.007}, "isotropic_a_MHz": {"HSE06": 1093, "DD-PBE0": 1093, "r²SCAN": 1220, "PBEsol": 1056}, "axial_b_MHz": {"HSE06": 196, "DD-PBE0": 197, "r²SCAN": 185, "PBEsol": 170}, "principal_values_in_HSE06_MHz": [1486, 901, 894], "axis_of_b_in_HSE06": "0.97 -0.24 0.00"}, {"nucleus": "¹⁴N", "count": 1, "place_Å": "2.02 -0.98 -0.01", "from_the_nearest_atom_with_the_most_spin_Å": 2.75, "neighbours": "2 Si at 1.62 to 1.63 Å", "spin_on_each_atom": {"HSE06": 0.126, "DD-PBE0": 0.125, "r²SCAN": 0.127, "PBEsol": 0.137}, "spin_in_its_sphere_in_HSE06": {"s": 0.017, "p": 0.078}, "isotropic_a_MHz": {"HSE06": 46.9, "DD-PBE0": 46.8, "r²SCAN": 49.0, "PBEsol": 43.3}, "core's_part_of_a_in_HSE06_MHz": -4.84, "axial_b_MHz": {"HSE06": 5.55, "DD-PBE0": 5.53, "r²SCAN": 5.61, "PBEsol": 5.81}, "principal_values_in_HSE06_MHz": [58.0, 41.5, 41.2], "axis_of_b_in_HSE06": "0.91 -0.41 0.00", "quadrupole_coupling_eQVzz/h_MHz": {"HSE06": -1.27, "DD-PBE0": -1.27, "r²SCAN": -1.26, "PBEsol": -1.23}, "η_in_HSE06": 0.68}, {"nucleus": "²⁹Si", "count": 1, "place_Å": "3.48 -0.24 -0.01", "from_the_nearest_atom_with_the_most_spin_Å": 4.07, "neighbours": "4 N at 1.63 to 1.78 Å", "spin_on_each_atom": {"HSE06": 0.013, "DD-PBE0": 0.013, "r²SCAN": 0.013, "PBEsol": 0.015}, "spin_in_its_sphere_in_HSE06": {"s": 0.003, "p": 0.004, "d": 0.004}, "isotropic_a_MHz": {"HSE06": -23.8, "DD-PBE0": -23.8, "r²SCAN": -25.6, "PBEsol": -27.8}, "axial_b_MHz": {"HSE06": -2.43, "DD-PBE0": -2.43, "r²SCAN": -2.59, "PBEsol": -2.48}, "principal_values_in_HSE06_MHz": [-28.6, -21.4, -21.3], "axis_of_b_in_HSE06": "0.48 0.88 0.00"}, {"nucleus": "¹⁴N", "count": 2, "place_Å": "-3.23 -0.72 -1.48", "from_the_nearest_atom_with_the_most_spin_Å": 3.08, "neighbours": "3 Si at 1.72 to 1.77 Å", "spin_on_each_atom": {"HSE06": 0.039, "DD-PBE0": 0.039, "r²SCAN": 0.039, "PBEsol": 0.04}, "spin_in_its_sphere_in_HSE06": {"s": 0.005, "p": 0.021}, "isotropic_a_MHz": {"HSE06": 15.0, "DD-PBE0": 15.0, "r²SCAN": 16.2, "PBEsol": 15.0}, "core's_part_of_a_in_HSE06_MHz": -1.38, "axial_b_MHz": {"HSE06": 1.74, "DD-PBE0": 1.74, "r²SCAN": 1.79, "PBEsol": 1.72}, "principal_values_in_HSE06_MHz": [18.5, 13.4, 13.2], "axis_of_b_in_HSE06": "0.86 0.28 0.43", "quadrupole_coupling_eQVzz/h_MHz": {"HSE06": -2.44, "DD-PBE0": -2.45, "r²SCAN": -2.4, "PBEsol": -2.27}, "η_in_HSE06": 0.17}, {"nucleus": "²⁹Si", "count": 2, "place_Å": "-4.04 -0.23 2.92", "from_the_nearest_atom_with_the_most_spin_Å": 4.52, "neighbours": "4 N at 1.72 to 1.74 Å", "spin_on_each_atom": {"HSE06": 0.005, "DD-PBE0": 0.005, "r²SCAN": 0.006, "PBEsol": 0.006}, "spin_in_its_sphere_in_HSE06": {"s": 0.002, "p": 0.003, "d": 0.001}, "isotropic_a_MHz": {"HSE06": -15.4, "DD-PBE0": -15.3, "r²SCAN": -17.4, "PBEsol": -19.3}, "axial_b_MHz": {"HSE06": -1.12, "DD-PBE0": -1.12, "r²SCAN": -1.19, "PBEsol": -1.16}, "principal_values_in_HSE06_MHz": [-17.6, -14.3, -14.3], "axis_of_b_in_HSE06": "-0.28 0.46 0.84"}, {"nucleus": "¹⁴N", "count": 2, "place_Å": "0.72 1.21 1.66", "from_the_nearest_atom_with_the_most_spin_Å": 2.51, "neighbours": "2 Si at 1.62 to 1.63 Å", "spin_on_each_atom": {"HSE06": 0.037, "DD-PBE0": 0.037, "r²SCAN": 0.044, "PBEsol": 0.044}, "spin_in_its_sphere_in_HSE06": {"s": 0.003, "p": 0.023}, "isotropic_a_MHz": {"HSE06": 9.02, "DD-PBE0": 9.01, "r²SCAN": 10.9, "PBEsol": 8.45}, "core's_part_of_a_in_HSE06_MHz": -1.56, "axial_b_MHz": {"HSE06": 1.88, "DD-PBE0": 1.87, "r²SCAN": 2.24, "PBEsol": 2.05}, "principal_values_in_HSE06_MHz": [12.8, 7.19, 7.1], "axis_of_b_in_HSE06": "0.31 0.64 0.71", "quadrupole_coupling_eQVzz/h_MHz": {"HSE06": 1.01, "DD-PBE0": 1.02, "r²SCAN": 0.94, "PBEsol": 0.85}, "η_in_HSE06": 0.7}, {"nucleus": "²⁹Si", "count": 2, "place_Å": "-1.57 -1.34 -1.50", "from_the_nearest_atom_with_the_most_spin_Å": 2.16, "neighbours": "3 N at 1.75 to 1.77 Å and 1 P at 2.16 Å", "spin_on_each_atom": {"HSE06": 0.045, "DD-PBE0": 0.045, "r²SCAN": 0.044, "PBEsol": 0.048}, "spin_in_its_sphere_in_HSE06": {"p": 0.004, "d": 0.008}, "isotropic_a_MHz": {"HSE06": 4.93, "DD-PBE0": 5.08, "r²SCAN": 1.95, "PBEsol": -2.65}, "axial_b_MHz": {"HSE06": -3.93, "DD-PBE0": -3.92, "r²SCAN": -4.37, "PBEsol": -3.88}, "principal_values_in_HSE06_MHz": [10.2, 7.51, -2.92], "axis_of_b_in_HSE06": "-0.22 0.42 0.88"}, {"nucleus": "²⁹Si", "count": 1, "place_Å": "1.79 -2.59 0.00", "from_the_nearest_atom_with_the_most_spin_Å": 3.41, "neighbours": "4 N at 1.62 to 1.77 Å", "spin_on_each_atom": {"HSE06": -0.001, "DD-PBE0": -0.001, "r²SCAN": -0.001, "PBEsol": 0.002}, "spin_in_its_sphere_in_HSE06": {"s": -0.001, "p": -0.001}, "isotropic_a_MHz": {"HSE06": 7.88, "DD-PBE0": 7.82, "r²SCAN": 8.41, "PBEsol": 7.11}, "axial_b_MHz": {"HSE06": -0.4, "DD-PBE0": -0.4, "r²SCAN": -0.42, "PBEsol": -0.38}, "principal_values_in_HSE06_MHz": [8.65, 7.9, 7.07]}], "agreement_between_methods": {"about": "Each is against HSE06. The overlap is 1 − Σ|s − s′|/Σ(|s| + |s′|) over all atoms, and is 1 where their spins are the same. The counts and the mean are over the shells above that have a principal value of 5 MHz or more in HSE06, and the mean is of the changes' sizes, in the principal value whose axis lies nearest to that of HSE06's largest. DD-PBE0 has nearly HSE06's share of exact exchange in this host, so their agreement is little test.", "DD-PBE0": {"overlap_of_the_atoms'_spins": 1.0, "shells_with_the_same_sign_of_a": "8 of 8", "same_strongest_shell": true, "mean_change_in_the_largest_principal_value_percent": 0}, "r²SCAN": {"overlap_of_the_atoms'_spins": 0.97, "shells_with_the_same_sign_of_a": "8 of 8", "same_strongest_shell": true, "mean_change_in_the_largest_principal_value_percent": 11}, "PBEsol": {"overlap_of_the_atoms'_spins": 0.93, "shells_with_the_same_sign_of_a": "7 of 8", "same_strongest_shell": true, "mean_change_in_the_largest_principal_value_percent": 17}}, "host_crystal": {"space_group": "P6_3/m", "primitive_cell_Å": ["0.0000 0.0000 -2.9061", "3.8027 -6.5865 0.0000", "-7.6055 0.0000 0.0000"], "supercell_matrix": [[0, 2, 1], [0, 1, -1], [-4, -1, 0]], "nearest_image_Å": 13.2}, "run_times": ["a rough start in PBEsol or PBEsol+U, an HSE06 relaxation, and the couplings in HSE06 and then in the three other methods, in VASP (167 atoms): 2,184 s on 16 vCPUs (AMD EPYC)."]}